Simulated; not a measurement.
{"formula": "Rb2TlAgBr4", "space_group": "Cmcm", "property": "orbital make-up of the electronic states", "method": {"name": "r²SCAN+rVV10, with Löwdin's projections of the states", "program": "our DFT code", "known_error": "In our tests on 61 crystals, our DFT code and VASP agreed within 0.05 eV on a centre and 1 point on a share nine times in ten, but another choice of orbitals often changes a share by 10 to 60% of itself, and typically moves a centre by 0.1 eV, or by 0.3 for an early metal's d and 0.7 for a metal's p."}, "notes": ["Our DFT code projects the states on free atoms' orbitals, made orthogonal by Löwdin's method, and our own script averages over energy, so counts and shares are approximate.", "A shell's centre is the mean energy of the middle 80% of its filled states, over all its element's atoms, and its marks are the means around their 10% and 90% points. Its count includes its share of the bonds, so a formally empty shell has one too.", "Energies are from the valence-band top, and states are counted down to −12 eV, or −17 for Rb 4p, Tl 6s, Tl 6p and Br 4p. A shell may have gaps between its marks, so its centre is a mean and needn't be a level. Weight in a distant band can pull a mark far out, and the centre too.", "The shares of the highest filled and the lowest empty state are means over any states that are degenerate with them. Those within 0.3 eV can differ, since a flatter band nearby can outweigh that state.", "These states are calculated without spin–orbit coupling, which would split Br 4p, Rb 4p and Tl 6p.", "The remaining notes are on the crystal's structure and ground state.", "r²SCAN+rVV10 puts Cu's and Ag's filled d levels too high, so such a compound's gap is typically 1 to 2 eV too narrow, and can close.", "With spin–orbit coupling a gap in r²SCAN+rVV10 is usually too narrow, so it needn't be nearer the real one than the gap without."], "caution": "Some of these results are doubtful; see the notes after them.", "structure": {"cell": {"a": 4.638, "b": 14.641, "c": 16.831}, "sites": [["Rb", "8f", 0, 0.3605, 0.0597], ["Tl", "4c", 0, 0.1115, 0.25], ["Ag", "4c", 0, 0.8382, 0.25], ["Br", "4a", 0, 0, 0], ["Br", "4c", 0, 0.4358, 0.25], ["Br", "8f", 0, 0.2889, 0.6332]], "relaxed_in": "r²SCAN+rVV10", "starting_structure": "a calculated one from the Alexandria database"}, "values": {"filled_shells": {"Rb 4p": {"electrons_per_atom": 6.0, "centre_eV": -9.21, "lower_mark_eV": -9.3, "upper_mark_eV": -9.1}, "Tl 6s": {"electrons_per_atom": 2.0, "centre_eV": -3.56, "lower_mark_eV": -4.4, "upper_mark_eV": -0.5}, "Tl 6p": {"electrons_per_atom": 0.8, "centre_eV": null, "lower_mark_eV": null, "upper_mark_eV": -0.9}, "Ag 4d": {"electrons_per_atom": 9.9, "centre_eV": -2.0, "lower_mark_eV": -3.0, "upper_mark_eV": -0.4}, "Br 4p": {"electrons_per_atom": 5.6, "centre_eV": -1.21, "lower_mark_eV": -3.0, "upper_mark_eV": -0.2}}, "shares_within_0.3_eV_of_the_valence_band_top_percent": {"Br 4p": 74, "Ag 4d": 21, "Tl 6s": 3, "the rest": 1}, "shares_within_0.3_eV_of_the_conduction_band_bottom_percent": {"Tl 6p": 41, "Br 4p": 13, "Tl 6s": 1, "the rest": 45}, "shares_of_the_highest_filled_state_percent": {"Br 4p": 77, "Ag 4d": 21, "the rest": 1}, "shares_of_the_lowest_empty_state_percent": {"Tl 6p": 39, "Br 4p": 14, "the rest": 47}}, "ground_state": {"method": "r²SCAN+rVV10", "program": "our DFT code", "energy_above_hull_meV_per_atom": 63, "magnetic_order": "none"}, "notes_on_the_results": {"notes": ["Part of Tl 6p lies far down, among the s bands, which pull its lower mark down to −13.8 eV, and can pull its centre too, which comes out at −3.47 eV, so neither is given as a value.", "The highest energy at which Rb 4p holds most of the states is −9.06 eV, and the next band begins 4.65 eV above that.", "The rest of the states lies in shells that aren't named, such as most elements' outer s, or in no orbital, as between the atoms. At the conduction-band bottom it is so large that the named shells are a poor description. Most metals' empty p shells aren't projected on, so their neighbours' counts and shares take in part of that weight."]}, "run_times": {"this_property": ["Our DFT code, r²SCAN+rVV10 single point with density of states (16 atoms, 108 k-points, 676-point k-mesh for the density of states): 89 s on 16 vCPUs (Intel Xeon)."]}}